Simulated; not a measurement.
{"formula": "KMgF3", "space_group": "Pm-3m", "property": "point defect", "of": {"defect": "interstitial F"}, "method": {"name": "HSE06 supercell at one k-point, with the atoms held where r²SCAN left them after a search in PBEsol, and corrected for its size", "program": "VASP 6.6.1, with our DFT code for the band gap and the permittivities, and pydefect 0.10.1 for the correction"}, "notes": ["Charges from +1 to −1 were calculated, in a supercell of 60 atoms whose images lie 9.8 Å apart. There, at one mean-value k-point, away from Γ, VASP relaxed eleven defect structures with PBEsol, and then, with r²SCAN, the best at each charge that the defect held. A relaxation stops, often at its first step in the second functional, once it is predicted to gain under 4 meV more in the first or 8 meV in the second, and that gain is counted. One that runs out of steps may have up to 50 meV left. The size correction (after Kumagai and Oba) uses a static permittivity of 6.2.", "Each charge's spin was chosen at a k-point that splits degenerate levels, and in PBEsol unless another came close there, so a higher one may be the true one. Only its likeliest places were calculated, so a lower one may have been missed. Only the nearest neighbours are listed, so longer bonds may be left out.", "The remaining notes are on the crystal's structure and ground state.", "The gap of a halide in r²SCAN is typically 25 to 35% too narrow, by our tests."], "caution": "Some of these results are doubtful; see the notes after them.", "structure": {"cell": {"a": 3.981}, "sites": [["K", "1a", 0, 0, 0], ["Mg", "1b", 0.5, 0.5, 0.5], ["F", "3c", 0, 0.5, 0.5]], "relaxed_in": "r²SCAN", "starting_structure": "a measured one from the Crystallography Open Database"}, "values": {"host_band_gap_eV": 9.61, "stable_charges": [1, 0, -1], "transition_levels": [{"charges": "+1/0", "above_valence_band_eV": 0.5, "below_conduction_band_eV": 9.11}, {"charges": "0/-1", "above_valence_band_eV": 3.12, "below_conduction_band_eV": 6.49}]}, "ground_state": {"method": "r²SCAN", "program": "our DFT code", "energy_above_hull_meV_per_atom": 0, "magnetic_order": "none"}, "notes_on_the_results": {"notes": ["VASP then ran HSE06 on three of the defect's structures and on the perfect cell, with the atoms held. Those are the states that were stable in r²SCAN or might become so, and the hybrid hasn't tested any other charge. The valence-band top is the perfect cell's highest level, moved by r²SCAN's step from its k-point to the true top, and the gap of 9.6 eV is HSE06's by our DFT code.", "As the Fermi level rises through the gap, the defect's charge goes from +1 to 0, then −1. (+1/0) lies 0.50 eV above the valence-band top and 9.11 eV below the conduction-band bottom. (0/−1) lies 3.12 eV above the valence-band top and 6.49 eV below the conduction-band bottom.", "Counting from the valence-band top, the study from r²SCAN's energies, in the same gap, has (+1/0) at 0.96 eV; (0/−1) at 3.27 eV.", "At a charge of −1, it has 2 Mg at 2.03 Å, 3 F at 2.20 to 2.42 Å and 2 K at 2.41 Å, and one F atom has moved 1.1 Å away from it. At a charge of 0, with one unpaired electron and 92% of the atoms' spin on two F, it has 2 F at 1.87 to 2.27 Å and 1 Mg at 1.96 Å, and one F atom has moved 0.9 Å away from it. At a charge of +1, it has 2 F at 1.68 to 1.88 Å and 1 Mg at 1.95 Å.", "At a charge of +1, HSE06 leaves a force of 1.3 eV/Å, net of any in the perfect cell, on an atom, so that state might gain up to some tenths of an eV by relaxing.", "In r²SCAN another spin lay about as low at a charge of +1. The hybrid wasn't run with that spin, so such a charge may be more stable than it seems here.", "In the study in r²SCAN, the last hole at a charge of +1 is bound hardly more deeply, if at all, than one that traps itself in the perfect crystal, which gains 1.33 eV with its self-interaction avoided. So it may belong or pass to the host, and that charge may not be stable. HSE06 often makes so wide a gap too narrow, by a few tenths of an eV or, in the widest, by over 2 eV, so levels may lie further from one edge or both than is given, and one just inside the true gap may be missed."], "on_the_method": {"known_error": "This sort of defect wasn't checked systematically, but donors' levels deeper than 0.1 eV were 0.3 eV from measured ones on average, and anion vacancies' 0.5 eV."}}, "run_times": {"this_property": ["Our DFT code, r²SCAN single point (5 atoms, 128 k-points): 5 s on 4 vCPUs (AMD EPYC).", "Our DFT code, HSE06 single point with band energies (5 atoms, 5×5×5 k-mesh, bands at 1 k-point): 14 s on 16 vCPUs (AMD EPYC).", "Our DFT code, r²SCAN single point with band energies (5 atoms, 250 k-points, bands at 4 k-points): 5 s on 4 vCPUs (AMD EPYC).", "Our DFT code, r²SCAN DFPT Γ-point phonons, permittivity and Born charges with their ground state (5 atoms, 128 k-points, further k-points of its own for the field's response): 13 s on 4 vCPUs (AMD EPYC).", "pydefect, finite-size charge corrections, 14 runs: 2 to 3 s each on 4 vCPUs (AMD EPYC), summing to 35 s.", "Its runs, timed or not, include those on the perfect crystal, and the semilocal search for the defect's structures."]}}